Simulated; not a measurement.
{"formula": "Ca4RuO6", "space_group": "R-3c", "property": "surface energy and band edges", "of": {"face": "(1 0 -1 1)", "terminations": ["O, with 2 Ca at 0.29 Å beneath it as cut", "Ca, with O at 0.25 Å beneath it as cut"]}, "method": {"name": "r²SCAN on a slab, with HSE06 for the band edges that are marked so", "program": "dft", "known_error": "Magnets with a gap are untested, and on ten faces of other crystals ionisation energies were on average 0.8 eV too low in r²SCAN and 0.4 eV off in HSE06, and up to 1.7 and 1.1 too low."}, "notes": ["Those differ slightly, which adds to the error of any difference between the runs, and can by itself fail a check.", "The slab was started in the crystal's magnetic order, and no other was tried at the face.", "The moments are sizes, for each element's outermost atoms, however deep those lie. Each is within a sphere whose radius is about 0.4 of its atom's shortest bond, so a change in that bond at the face changes the value by that alone.", "The cut breaks 28.1 Ca–O (2.32 to 2.77 Å) and 2.3 Ru–O (2.01 Å) bonds per nm², for the two new faces together.", "The slab's two sides differ, so its energy and stress are their means, and any pair of numbers is in the order of the terminations.", "The slab's atoms weren't shaken in DFT, so any distortion that orders the orbitals at the face may have been missed. In our tests with a U on six faces whose ions have a choice of orbitals, shaking lowered two surface energies, by 12 and 23%.", "The slab is bare and stoichiometric. A learned potential (PET-OMat) chose its cut and starting positions, from which r²SCAN relaxed it, with its middle held. A reconstruction may have been missed.", "The remaining notes are on the crystal's structure and ground state.", "r²SCAN can choose the wrong magnetic order, or give one to a crystal that really has none."], "caution": "The crystal's structure or ground state is in some doubt; see the notes after the results.", "structure": {"cell": {"a": 9.36, "c": 11.047}, "sites": [["Ca", "6a", 0, 0, 0.25], ["Ca", "18e", 0.359, 0, 0.25], ["Ru", "6b", 0, 0, 0], ["O", "36f", 0.0331, 0.1914, 0.397]], "relaxed_in": "r²SCAN", "starting_structure": "a calculated one from the Alexandria database", "slab": {"atoms": 66, "thickness_A": 19.6, "surface_cell": {"a": 6.54, "b": 6.54, "gamma": 91.4}}}, "values": {"mean_surface_energy_J_per_m2": 1.24, "ionisation_energy_eV": [2.5, 3.06], "electron_affinity_eV": [1.98, 2.54], "ionisation_energy_hse06_eV": [3.35, 3.95], "electron_affinity_hse06_eV": [1.43, 2.03], "mean_tensile_surface_stress_averaged_over_directions_N_per_m": 0.7, "outer_atoms_move_out_from_slab_middle_A": [{"O": -0.1}, {"Ca": -0.29}], "moment_within_spheres_of_topmost_atoms_μB": [{"Ru": 1.12}, {"Ru": 0.94}], "their_moment_within_spheres_in_the_crystal_μB": [{"Ru": 1.14}, {"Ru": 1.14}]}, "ground_state": {"method": "r²SCAN", "program": "dft", "energy_above_hull_meV_per_atom": 15, "magnetic_order": "antiferromagnetic"}, "notes_on_the_results": {"notes": ["The remaining notes are on the crystal's structure and ground state.", "Without a U, the gap in r²SCAN of a compound with moments on an open d shell can be several times too narrow.", "The ground state leaves out spin–orbit coupling, which is strong on Ru, and can change or remove the moments, and with them the order and any gap."]}, "run_times": {"this_property": ["The learned potential PET-OMat, first guess at the structure, which DFT may not use (22 atoms): 9 s on 4 vCPUs (AMD EPYC).", "The learned potential PET-OMat, screening and relaxations of candidate slabs, 4 runs: from 70 s (at most 96 atoms, 1 face) to 4.3 min (at most 96 atoms, 10 faces) on 16 vCPUs, summing to 11 min.", "r²SCAN relaxation in a fixed cell, 8 runs (spin-polarised, cell with vacuum): from 53 s (66 atoms, 12 k-points, 4 steps) to 7.7 min (110 atoms, 12 k-points, 5 steps) on 16 vCPUs (AMD EPYC), summing to 28 min.", "r²SCAN single point, 16 runs (spin-polarised): from 21 s (22 atoms, 120 k-points) to 13 min (110 atoms, 15 k-points, cell with vacuum) on 16 vCPUs, summing to 49 min.", "r²SCAN single point, 2 runs (22 atoms, spin-polarised): 1.8 min (150 k-points) and 4.3 min (160 k-points) on 4 vCPUs.", "r²SCAN single point with band energies, 5 runs (spin-polarised): from 8 s (22 atoms, 80 k-points, bands at 1 k-point) to 13 min (110 atoms, 15 k-points, bands at 17 k-points, cell with vacuum) on 16 vCPUs (AMD EPYC), summing to 28 min.", "r²SCAN single point with band energies (22 atoms, 32 k-points, bands at 1 k-point, spin-polarised): 18 s on 4 vCPUs (AMD EPYC).", "HSE06 single point (22 atoms, 32 k-points, spin-polarised): 34 s on 16 vCPUs (AMD EPYC).", "HSE06 single point, unfinished, 3 runs (66 atoms, 6 k-points, spin-polarised, cell with vacuum): 5.0 h each on 16 vCPUs (AMD EPYC), summing to 15 h.", "HSE06 single point (44 atoms, 9 k-points, spin-polarised, cell with vacuum): 30 min on 16 vCPUs (AMD EPYC).", "HSE06 single point (66 atoms, 12 k-points, spin-polarised, cell with vacuum): 2.4 h on 32 vCPUs (AMD EPYC).", "r²SCAN single point, 3 runs (spin-polarised, cell with vacuum): from 6.0 min (66 atoms, 12 k-points) to 37 min (110 atoms, 15 k-points) on 16 vCPUs (AMD EPYC), summing to 78 min.", "r²SCAN single point, 2 runs (110 atoms, 54 k-points, spin-polarised, cell with vacuum): 73 min to 1.7 h each on 32 vCPUs (AMD EPYC).", "r²SCAN relaxation in a fixed cell, 2 runs (66 atoms, spin-polarised, cell with vacuum): 26 min (24 k-points, 3 steps) and 33 min (12 k-points, 7 steps) on 16 vCPUs (AMD EPYC).", "r²SCAN relaxation in a fixed cell (110 atoms, 24 k-points, spin-polarised, cell with vacuum, 5 steps): 66 min on 32 vCPUs (AMD EPYC).", "r²SCAN single point with band energies (110 atoms, 54 k-points, bands at 17 k-points, spin-polarised, cell with vacuum): 1.8 h on 32 vCPUs (AMD EPYC).", "HSE06 single point, with its SCF unconverged (66 atoms, 12 k-points, spin-polarised, cell with vacuum): 11 min on 32 vCPUs (AMD EPYC).", "Together these used 585 vCPU-hours.", "These runs were for 5 cuts of its faces together."]}}